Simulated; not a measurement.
{"material": "amorphous Ni₅₀B₄₀W₁₀", "nominal_atomic_percent": {"B": 40.0, "Ni": 50.0, "W": 10.0}, "how_its_cells_were_made": "The learned potential PET-MAD-S 1.6 cooled 6 melts of about 100 atoms (starting temperature 2900 to 3700 K) at 81 to 100 K/ps, with its pressure corrected to DFT's, to 45% of their starting temperature, and then to 300 K in a few ps. VASP, in r²SCAN at one k-point, without spin, then relaxed each glass's atoms and volume at 0 K. So fast a quench leaves more disorder than a real glass has, and the composition may really crystallise or unmix.", "cell": "Number 4 of 6. One cell's values scatter about the glass's.", "atoms_in_the_cell": {"B": 40, "Ni": 50, "W": 10}, "structure": {"method": "A learned potential's quench, relaxed in r²SCAN by VASP.", "cubic_cell_side_angstrom": 9.754, "positions_angstrom": {"B": [[4.05, 0.59, 5.42], [5.2, 7.32, 7.99], [1.11, 7.33, 0.03], [4.09, 2.51, 3.2], [5.71, 4.68, 6.37], [9.43, 3.91, 5.26], [1.79, 6.53, 6.09], [2.38, 8.03, 6.61], [0.23, 2.6, 8.0], [5.47, 9.73, 3.71], [8.17, 9.25, 2.04], [9.55, 0.21, 5.69], [4.7, 5.29, 0.49], [0.95, 5.65, 9.11], [8.34, 8.56, 8.43], [2.26, 5.12, 2.84], [9.25, 2.59, 9.64], [4.09, 2.06, 9.04], [0.17, 8.82, 9.24], [9.1, 7.87, 2.65], [6.6, 1.0, 7.38], [5.82, 3.12, 2.65], [1.94, 3.77, 1.63], [3.02, 0.72, 8.25], [1.32, 2.38, 4.11], [5.19, 7.13, 3.99], [8.88, 1.12, 2.34], [8.69, 3.32, 6.79], [6.79, 7.27, 1.48], [0.94, 0.72, 4.49], [2.61, 3.46, 3.52], [7.34, 4.9, 7.0], [6.76, 4.48, 3.4], [6.16, 7.77, 6.6], [8.68, 7.48, 4.36], [5.14, 3.08, 6.05], [3.13, 9.75, 1.62], [7.48, 2.71, 9.47], [8.45, 4.43, 3.88], [2.54, 8.46, 2.88]], "Ni": [[9.03, 2.26, 3.96], [2.04, 8.81, 8.51], [1.06, 1.15, 9.23], [3.54, 3.97, 9.25], [3.92, 4.08, 1.92], [7.42, 6.74, 7.92], [0.59, 4.11, 3.23], [6.45, 8.99, 8.26], [6.4, 9.12, 1.0], [5.61, 5.94, 2.38], [8.97, 9.51, 3.9], [0.47, 2.11, 6.05], [4.17, 9.71, 9.65], [8.14, 6.1, 2.74], [3.14, 2.45, 5.21], [9.5, 0.21, 7.58], [7.01, 5.59, 0.48], [4.13, 8.87, 7.21], [5.08, 7.2, 0.2], [3.43, 6.6, 3.24], [7.02, 1.07, 2.89], [6.59, 3.1, 7.61], [9.72, 5.9, 4.97], [4.66, 1.52, 7.13], [2.85, 7.91, 0.9], [8.13, 8.43, 6.14], [2.32, 5.07, 4.87], [6.89, 8.22, 3.36], [4.62, 8.48, 2.46], [8.62, 7.54, 0.54], [5.45, 1.85, 4.5], [4.84, 1.15, 2.05], [7.26, 3.62, 5.29], [3.63, 4.3, 6.83], [6.03, 1.35, 9.23], [1.2, 3.69, 9.55], [0.83, 8.23, 5.24], [1.09, 6.93, 2.9], [9.72, 5.34, 1.16], [5.74, 3.46, 0.49], [2.35, 2.45, 7.7], [2.61, 0.85, 3.38], [2.2, 0.32, 6.24], [5.93, 9.55, 5.68], [3.57, 8.62, 4.67], [5.46, 5.33, 8.3], [7.87, 1.36, 6.0], [0.56, 2.22, 1.64], [2.87, 1.94, 0.9], [2.38, 5.65, 0.91]], "W": [[8.35, 0.63, 0.22], [1.05, 4.59, 7.01], [8.65, 4.56, 8.74], [0.21, 7.14, 7.63], [4.72, 4.43, 4.32], [8.0, 3.4, 1.81], [4.28, 6.57, 5.96], [3.0, 6.44, 8.3], [6.93, 6.21, 5.13], [0.76, 9.27, 1.66]]}}, "density": {"method": "The volume that VASP's r²SCAN gave after the learned potential's quench.", "known_error": "Against 31 measured amorphous metals it was 3% high on average, and its root-mean-square error in a change was 9%.", "g_per_cm3": 9.31}, "resistivity": {"method": "Calculated by the Kubo–Greenwood formula, in r²SCAN without spin, by our plane-wave PAW DFT code, at 500 eV on a shifted 3×3×3 mesh. The formula's delta function is broadened to a half-width of 0.1 eV at 1/e of its height. The conductivity is averaged over the axes. The structure is VASP's relaxed one, with no thermal motion, so the temperature enters only by the Fermi function. Spin–orbit coupling, localisation beyond the cell, and a real sample's impurities, voids and surfaces are left out.", "known_error": "It narrowly missed our bar on 93 measured amorphous metals with under 40% of Mn, Fe and Co. It was about 10% low on average, and the root-mean-square error of the logarithm was 26% (32% among films), against 53% for one constant. By a split made afterwards, the 71 that are based on transition metals give 21% against 28%, with 83% of clearly different pairs in the right order, where our bar is 85%. All ten that measure over 300 µΩ cm came out at 0.4 to 0.7 of that. Only one of the 93 held nitrogen, and none was a boride or phosphide of an early transition metal.", "cautions": ["Some of these results are doubtful; see the notes after them."], "at_300_k_microohm_cm": 185.0, "at_other_broadenings_microohm_cm": {"0.05 eV": 216.0, "0.2 eV": 180.0, "0.4 eV": 169.0}, "notes_on_the_results": {"cautions": ["In this cell, the program found no broadening at which the conductivity is level at 300 K.", "Among the checked alloys that were calculated at 100 to 200 µΩ cm, one constant did as well as this method (22%), so a small difference from another such alloy may not be real."]}}, "density_of_states": {"method": "Our sums over the same levels, in r²SCAN without spin, by our plane-wave PAW DFT code, each broadened by exp(−x²/s²) with s = 0.15 eV, and counting both spins.", "known_error": "It wasn't checked against measurements. A measured Sommerfeld coefficient is larger than the bare one, by the electrons' coupling to vibrations and spins.", "at_the_fermi_level_per_ev_and_atom": 0.45}, "run_times": ["r²SCAN ground state and Kubo–Greenwood sums in our DFT code (100 atoms): 116 s on 16 vCPUs (AMD EPYC)."]}